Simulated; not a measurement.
{"formula": "Sn2IF3", "space_group": "C222_1", "property": "relaxed structure and formation energy", "method": {"name": "r²SCAN", "program": "our DFT code", "known_error": "On oxides and halides in our tests, it missed measured formation enthalpies by 0.07 eV per atom and volumes by 1% on average. Its competing phases and elements may have used any of our builds. Put on one zero, their energies agreed within 0.13 meV per atom in nine of ten, but about one magnetic run in fifty ended in another state."}, "notes": ["A learned potential took the relaxation's first steps, and DFT finished it. No distortion of lower symmetry was looked for, except any that an order of spins or orbitals brings, so the crystal may be unstable against one.", "The values with spin–orbit coupling rest on a further run, with no atom moved. All the others leave it out. In our tests on six compounds, our DFT code and VASP differed by 0.01 eV per atom on average in the coupling's effect on the formation energy.", "The hull is built from a list of measured and predicted phases of these elements, in the same method. Most of those were relaxed by a learned potential and then loosely by DFT, which in a few left the potential's cell as it was.", "A label such as F1 counts that element's sites, in the structure's order.", "The formation energy is relative to grey Sn, solid I₂ and F₂ molecules.", "The gap of a halide in r²SCAN is typically 25 to 35% too narrow, by our tests.", "With spin–orbit coupling a gap in r²SCAN is usually too narrow, so it needn't be nearer the real one than the gap without."], "structure": {"cell": {"a": 4.418, "b": 14.121, "c": 9.008}, "sites": [["Sn", "8c", 0.0528, 0.141, 0.0382], ["I", "4b", 0, 0.4989, 0.25], ["F", "4b", 0, 0.2068, 0.25], ["F", "8c", -0.0079, 0.2884, 0.9591]], "relaxed_in": "r²SCAN", "before_relaxation": {"source": "a calculated one from the Materials Project", "space_group": "C222_1", "cell": {"a": 4.367, "b": 14.136, "c": 9.354}, "sites": [["Sn", "8c", 0.0175, 0.1398, 0.0421], ["I", "4b", 0, 0.4935, 0.25], ["F", "4b", 0, 0.2074, 0.25], ["F", "8c", 0.0031, 0.2912, 0.9597]]}}, "values": {"formation_energy_eV_per_atom": -1.946, "energy_above_hull_meV_per_atom": 0, "cohesive_energy_eV_per_atom": 3.68, "band_gap_eV": 2.85, "gap_is_direct": false, "least_direct_gap_eV": 3.01, "density_g_per_cm3": 4.98, "volume_Å3_per_atom": 23.42, "magnetic_order": "none", "formation_energy_with_spin_orbit_eV_per_atom": -1.931, "band_gap_with_spin_orbit_eV": 2.74, "least_direct_gap_with_spin_orbit_eV": 2.9, "dimensions_of_bonding": 3, "is_polar": false, "nearest_neighbours_Å": {"Sn–F": 2.14, "Sn–I": 3.4}, "neighbours": {"Sn": "4 F (3 at 2.14 to 2.22 and 1 at 2.67 Å), 4 I at 3.40 to 4.07 Å and 4 Sn (1 at 3.84, 2 at 3.85 and 1 at 4.04 Å) [2 more F at 3.91 to 4.16 Å]", "I": "8 Sn at 3.40 to 4.07 Å", "F1": "2 Sn at 2.14 Å (128° apart)", "F2": "3 Sn (1 at 2.18, 1 at 2.22 and 1 at 2.67 Å, the nearest two 122° apart)"}, "lowest_mixture_of_other_formulas": [{"formula": "Sn3IF5", "space_group": "P2_1/c", "share_of_atoms": 0.9, "formation_energy_eV_per_atom": -2.096, "structure_is_from": "the Materials Project"}, {"formula": "SnI2", "space_group": "P6_3mc", "share_of_atoms": 0.1, "formation_energy_eV_per_atom": -0.533, "structure_is_by_analogy": true}], "energy_above_that_mixture_meV_per_atom": -7}, "measured": ["Measured on Sn2IF3 (Cmcm): volume 22.97 Å³/atom (diffraction)."], "notes_on_the_results": {"notes": ["Through its 4 I and 4 F, Sn shares faces with 4 Sn, edges with 7 Sn, and corners with 8 Sn.", "The strongest bonds, judged by their lengths, form a three-dimensional network, which would be layers without the Sn–I bonds of 3.81 Å or more.", "Another structure of this formula, one built by analogy with a form of Sn₂ClF₃, in space group P2_13, lies 12 meV per atom above the crystal.", "No moments survive from a start with parallel spins.", "The band gap is indirect, from the zone-boundary point k = (0, 1, 0) to Γ. The least direct gap lies at Γ. Here k is in the reciprocal axes of the conventional cell."]}, "run_times": {"relaxation_and_ground_state": ["The learned potential PET-MAD, first guess at the structure, which DFT may not use (12 atoms): 14 s on 4 vCPUs (AMD EPYC).", "Our DFT code, r²SCAN single point, 2 runs (12 atoms): 11 s (24 k-points) and 16 s (48 k-points, spin-polarised) on 4 vCPUs.", "Our DFT code, r²SCAN relaxation, 2 runs (12 atoms): 20 s (48 k-points, 9 steps) and 33 s (144 k-points, 2 steps) on 4 vCPUs.", "Our DFT code, r²SCAN single point with band energies (12 atoms, 45 k-points, bands at 62 k-points): 10 s on 16 vCPUs (AMD EPYC).", "Our DFT code, r²SCAN single point with band energies (12 atoms, 45 k-points, bands at 16 k-points): 20 s on 4 vCPUs (AMD EPYC).", "Our DFT code, r²SCAN+SOC single point with band energies, 2 runs (12 atoms, 24 k-points): 15 s (bands at 11 k-points) and 24 s (with a search for the band edges over many further k-points) on 16 vCPUs (AMD EPYC).", "Together these used 21 vCPU-minutes."]}}